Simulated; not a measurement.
{"material": "amorphous Y₀.₆Al₀.₄O₁.₅ on Si", "family": "amorphous insulators on silicon, germanium and other cubic channels", "design": {"channel": "Si", "host": "Y", "guest": "Al", "share": 0.4, "nitrogen": 0}, "what": "one periodic stack of amorphous Y₀.₆Al₀.₄O₁.₅ and Si(001), with two interfaces", "formula": "Al19Y29O88Si88", "method": "A stack is periodic, with two abrupt interfaces on Si(001), and has no native oxide, interlayer, hydrogen or fixed charge. The insulator has just enough extra anions to take the electrons of the faces' cut bonds. The insulator was melted and quenched between the faces by the learned potential PET-MAD, with every mass set to 25 u, under restraints that keep the channel whole, its back bonds free of anions, the anions apart and the film unpolarised. Then r²SCAN relaxed it for up to about eight steps at one k-point, with the channel's inner planes held, and lined up the two sides by the potentials at their atoms. The insulator's edges are medians over 6 cells of the glass alone, which PET-MAD quenched and r²SCAN relaxed. They are from PBE0 with 1/ε∞ of exact exchange, in one snapshot of PET-MAD's zero-point and 300 K vibrations. The channel's edges are HSE06's at r²SCAN's lattice, with the valence edge raised as spin–orbit coupling raises r²SCAN's. The code is our DFT code, but for the channel's lattice and spin–orbit shift and the glass's ε∞, which are VASP's.", "check_against_measurements": {"summary": "This method failed its check, against internal photoemission from one group on 12 channels and photoemission from seven groups on silicon. Between channels, a change in the insulator's conduction edge over the channel's valence edge was 0.68 eV off (root mean square), where 0.5 was allowed and predicting no change gives 0.70. A change of insulator was 0.69 eV off for electrons, against 0.64, and 0.87 for holes, against 0.92. Without silica, both were about twice as far off as predicting no change. Against internal photoemission, the conduction edges of insulators other than silica lay 0.5 eV too low on silicon, on average, and 0.5 eV too high on germanium. Barriers for holes were 0.7 eV too high on average, and Al₂O₃'s and HfO₂'s on silicon 0.9 to 2.3 eV too high. Nine of the alloy channels weren't compared, SiGe among them. The channel's gap, which the barrier for electrons subtracts, is unchecked, as are the density, the permittivity and the bonds.", "properties": {}}, "caveats": ["The potential feels no long-range field, and it sets where the ions near the interface end up, and so the interface's dipole. Melting eight pairs again in r²SCAN moved their mean barriers by up to 0.7 eV, and the standard errors leave that out.", "A stack has a gap if r²SCAN gives it over 0.3 eV at its one k-point. The others are averaged in, and the mean is unsound if they are the majority.", "By our own rule, a cell is partly crystallised if its cations' strongest Bragg peak is over half a perfect crystal's. Glassy ones have 0.15 to 0.4 of it, and some lie between.", "The hybrid's gaps of these glasses can miss those of real films by about 2 eV either way. Silica's is 9.9 eV against a measured 8.9 (Afanas'ev and Stesmans, 2000)."], "against_photoemission": "This very pair wasn't compared. In the check's Y₂O₃ on Si, the insulator's conduction edge over the channel's valence edge is 0.13 eV below the median of 2 series of measurements (whose values span 0.4 eV), and the barrier for holes is 0.14 eV below the median of 2 series of measurements (whose values span 0.8 eV). This design may miss by another amount.", "this_stack": {"electron_barrier_ev": 1.976, "hole_barrier_ev": 3.113, "r2scan_gap_at_one_k_point_ev": 1.162}, "mean_of_all_stacks": {"electron_barrier_ev": 1.752, "hole_barrier_ev": 3.337, "percent_with_a_gap": 100.0}, "partly_crystallised": false, "strongest_bragg_peak_of_the_cations": 0.174, "mean_atom_of_the_channel_faces": {"bonds_to_insulator_anions": 2.0, "bonds_to_insulator_cations": 0.0, "bonds_along_the_face": 0.0, "share_with_under_four_bonds": 0.0}, "largest_force_left_ev_angstrom": 0.078, "quench_ps": 13.8, "structure_from_learned_potential": {"lattice_angstrom": [[10.88, 0.0, 0.0], [0.0, 10.88, 0.0], [0.0, 0.0, 31.836]], "sites_fractional": [["Si", 0.968, 0.9859, 0.4381], ["Si", 0.2641, 0.2683, 0.4214], ["Si", 0.0401, 0.5113, 0.4301], ["Si", 0.235, 0.7312, 0.4213], ["Si", 0.5024, 0.0351, 0.4263], ["Si", 0.7161, 0.2341, 0.4298], ["Si", 0.4641, 0.4829, 0.4219], ["Si", 0.7644, 0.7715, 0.4312], ["Si", 0.1237, 0.3764, 0.3806], ["Si", 0.3728, 0.1306, 0.3796], ["Si", 0.1151, 0.8833, 0.3897], ["Si", 0.3711, 0.6267, 0.3786], ["Si", 0.6218, 0.3788, 0.3848], ["Si", 0.8692, 0.1265, 0.3901], ["Si", 0.6192, 0.8793, 0.3888], ["Si", 0.878, 0.6227, 0.391], ["Si", 0.9935, 0.2461, 0.3432], ["Si", 0.2446, 0.9971, 0.3427], ["Si", 0.9989, 0.7505, 0.3446], ["Si", 0.2477, 0.4988, 0.3385], ["Si", 0.5016, 0.2542, 0.3399], ["Si", 0.7489, 0.0, 0.3442], ["Si", 0.5041, 0.7547, 0.342], ["Si", 0.7538, 0.5026, 0.344], ["Si", 0.125, 0.125, 0.299], ["Si", 0.375, 0.375, 0.299], ["Si", 0.125, 0.625, 0.299], ["Si", 0.375, 0.875, 0.299], ["Si", 0.625, 0.125, 0.299], ["Si", 0.875, 0.375, 0.299], ["Si", 0.625, 0.625, 0.299], ["Si", 0.875, 0.875, 0.299], ["Si", 0.0, 0.0, 0.2563], ["Si", 0.25, 0.25, 0.2563], ["Si", 0.0, 0.5, 0.2563], ["Si", 0.25, 0.75, 0.2563], ["Si", 0.5, 0.0, 0.2563], ["Si", 0.75, 0.25, 0.2563], ["Si", 0.5, 0.5, 0.2563], ["Si", 0.75, 0.75, 0.2563], ["Si", 0.125, 0.375, 0.2136], ["Si", 0.375, 0.125, 0.2136], ["Si", 0.125, 0.875, 0.2136], ["Si", 0.375, 0.625, 0.2136], ["Si", 0.625, 0.375, 0.2136], ["Si", 0.875, 0.125, 0.2136], ["Si", 0.625, 0.875, 0.2136], ["Si", 0.875, 0.625, 0.2136], ["Si", 0.0, 0.25, 0.1709], ["Si", 0.25, 0.0, 0.1709], ["Si", 0.0, 0.75, 0.1709], ["Si", 0.25, 0.5, 0.1709], ["Si", 0.5, 0.25, 0.1709], ["Si", 0.75, 0.0, 0.1709], ["Si", 0.5, 0.75, 0.1709], ["Si", 0.75, 0.5, 0.1709], ["Si", 0.125, 0.125, 0.1281], ["Si", 0.375, 0.375, 0.1281], ["Si", 0.125, 0.625, 0.1281], ["Si", 0.375, 0.875, 0.1281], ["Si", 0.625, 0.125, 0.1281], ["Si", 0.875, 0.375, 0.1281], ["Si", 0.625, 0.625, 0.1281], ["Si", 0.875, 0.875, 0.1281], ["Si", 0.0064, 0.9982, 0.0839], ["Si", 0.25, 0.2473, 0.0856], ["Si", 0.0034, 0.5002, 0.0867], ["Si", 0.2465, 0.7539, 0.0841], ["Si", 0.5069, 0.9954, 0.0852], ["Si", 0.7538, 0.2454, 0.0861], ["Si", 0.5006, 0.5043, 0.0853], ["Si", 0.7484, 0.7496, 0.0842], ["Si", 0.1238, 0.3743, 0.0438], ["Si", 0.3813, 0.1219, 0.0449], ["Si", 0.1289, 0.8771, 0.0369], ["Si", 0.3748, 0.6326, 0.0424], ["Si", 0.6317, 0.3753, 0.0457], ["Si", 0.882, 0.1254, 0.0425], ["Si", 0.6263, 0.8727, 0.0381], ["Si", 0.8868, 0.6295, 0.0442], ["Si", 0.9878, 0.2684, 0.9994], ["Si", 0.2836, 0.9876, 0.9979], ["Si", 0.9803, 0.7672, 0.995], ["Si", 0.2647, 0.4856, 0.0039], ["Si", 0.4852, 0.2712, 0.0055], ["Si", 0.7774, 0.9849, 0.9997], ["Si", 0.4765, 0.7676, 0.9945], ["Si", 0.7845, 0.4777, 0.0077], ["O", 0.7883, 0.0554, 0.5486], ["O", 0.1414, 0.6222, 0.4402], ["O", 0.1581, 0.3931, 0.6425], ["O", 0.5147, 0.7039, 0.9496], ["O", 0.0505, 0.3035, 0.71], ["O", 0.0353, 0.4466, 0.4764], ["Al", 0.5275, 0.7111, 0.7086], ["O", 0.8168, 0.3711, 0.7255], ["O", 0.3973, 0.7554, 0.8109], ["O", 0.8205, 0.8199, 0.8944], ["O", 0.8766, 0.0615, 0.8722], ["Y", 0.1305, 0.5535, 0.8906], ["O", 0.6135, 0.1285, 0.4442], ["O", 0.6259, 0.73, 0.7518], ["O", 0.8095, 0.9643, 0.6532], ["O", 0.3117, 0.8659, 0.6408], ["O", 0.3436, 0.1866, 0.5994], ["O", 0.8858, 0.8455, 0.7979], ["O", 0.7169, 0.7151, 0.4759], ["Y", 0.0083, 0.9988, 0.7794], ["O", 0.0501, 0.5903, 0.5874], ["Y", 0.7062, 0.5116, 0.4872], ["O", 0.7462, 0.5298, 0.9614], ["O", 0.7844, 0.5971, 0.7932], ["O", 0.5004, 0.8646, 0.5209], ["O", 0.8718, 0.7434, 0.6979], ["O", 0.2974, 0.2845, 0.9111], ["O", 0.1375, 0.6595, 0.6716], ["O", 0.8787, 0.3708, 0.985], ["Y", 0.422, 0.4345, 0.9275], ["Al", 0.1809, 0.1831, 0.928], ["O", 0.5709, 0.2411, 0.752], ["Al", 0.5372, 0.5431, 0.6399], ["O", 0.1809, 0.9581, 0.8112], ["Y", 0.2858, 0.8405, 0.7644], ["Al", 0.7592, 0.111, 0.9073], ["O", 0.1315, 0.1218, 0.8792], ["Al", 0.4308, 0.5062, 0.5205], ["O", 0.607, 0.815, 0.6778], ["O", 0.474, 0.4726, 0.7918], ["Y", 0.7533, 0.7785, 0.6299], ["Al", 0.2941, 0.7196, 0.6645], ["O", 0.7674, 0.2754, 0.9079], ["O", 0.1825, 0.1415, 0.6703], ["Y", 0.7302, 0.918, 0.8433], ["O", 0.02, 0.7262, 0.5175], ["Y", 0.7766, 0.2114, 0.7651], ["O", 0.6183, 0.8676, 0.5914], ["Y", 0.4609, 0.3915, 0.7302], ["O", 0.5673, 0.5499, 0.6962], ["Y", 0.1543, 0.2197, 0.5999], ["O", 0.3821, 0.6392, 0.5461], ["Al", 0.1514, 0.3478, 0.5005], ["O", 0.0052, 0.6149, 0.7561], ["O", 0.5221, 0.2442, 0.9575], ["O", 0.4004, 0.0018, 0.4609], ["Y", 0.0386, 0.92, 0.544], ["O", 0.0093, 0.7144, 0.9491], ["O", 0.0483, 0.0431, 0.5982], ["O", 0.3586, 0.9745, 0.8782], ["O", 0.0486, 0.2214, 0.9561], ["O", 0.2574, 0.0691, 0.9565], ["O", 0.6765, 0.5838, 0.6152], ["Al", 0.9205, 0.6808, 0.8027], ["O", 0.3497, 0.5395, 0.8762], ["Al", 0.6748, 0.3497, 0.8649], ["O", 0.5406, 0.3953, 0.6185], ["Y", 0.3413, 0.3774, 0.8321], ["Al", 0.0704, 0.5321, 0.6384], ["O", 0.8574, 0.883, 0.446], ["O", 0.547, 0.134, 0.643], ["O", 0.1382, 0.405, 0.8344], ["Y", 0.6993, 0.6854, 0.9154], ["Y", 0.0177, 0.8345, 0.89], ["O", 0.9307, 0.4998, 0.6657], ["Y", 0.0697, 0.3969, 0.7697], ["O", 0.737, 0.0519, 0.9572], ["O", 0.3714, 0.3702, 0.4319], ["O", 0.3804, 0.8796, 0.9821], ["O", 0.2462, 0.8686, 0.5367], ["Al", 0.6887, 0.4505, 0.5799], ["O", 0.6289, 0.0673, 0.8775], ["Al", 0.4554, 0.2633, 0.6288], ["Y", 0.9892, 0.0516, 0.6676], ["Y", 0.7283, 0.117, 0.6148], ["O", 0.6746, 0.0122, 0.7807], ["O", 0.4087, 0.6395, 0.6351], ["O", 0.8126, 0.5333, 0.5442], ["Y", 0.5737, 0.6366, 0.8091], ["O", 0.8579, 0.7896, 0.5702], ["O", 0.8839, 0.0523, 0.7299], ["Al", 0.0303, 0.7203, 0.7123], ["O", 0.004, 0.671, 0.849], ["Al", 0.2491, 0.0545, 0.848], ["O", 0.2376, 0.5166, 0.9554], ["O", 0.3847, 0.9946, 0.7349], ["Al", 0.9181, 0.3443, 0.6819], ["O", 0.0961, 0.8599, 0.7305], ["O", 0.598, 0.7611, 0.8628], ["O", 0.3023, 0.7625, 0.4657], ["Al", 0.9287, 0.6468, 0.555], ["O", 0.3663, 0.7182, 0.7146], ["O", 0.7671, 0.3079, 0.4717], ["Y", 0.7858, 0.57, 0.7253], ["O", 0.3738, 0.2894, 0.6772], ["O", 0.9665, 0.4284, 0.9012], ["O", 0.5786, 0.4606, 0.5376], ["Al", 0.3612, 0.8865, 0.496], ["Al", 0.8234, 0.4245, 0.9245], ["O", 0.7576, 0.302, 0.5773], ["O", 0.3826, 0.3851, 0.9981], ["O", 0.9861, 0.2075, 0.7931], ["Y", 0.3811, 0.7719, 0.8795], ["Y", 0.4266, 0.8025, 0.5829], ["O", 0.7077, 0.4978, 0.8854], ["Y", 0.49, 0.0898, 0.7814], ["O", 0.2571, 0.3676, 0.7439], ["O", 0.5174, 0.3253, 0.8727], ["O", 0.8741, 0.8739, 0.9879], ["Y", 0.8709, 0.2259, 0.5276], ["O", 0.0007, 0.0302, 0.4854], ["O", 0.1948, 0.7492, 0.894], ["O", 0.1986, 0.2347, 0.4651], ["O", 0.2765, 0.4465, 0.5143], ["O", 0.0656, 0.2786, 0.5406], ["Y", 0.4577, 0.1384, 0.9012], ["Y", 0.6979, 0.8801, 0.5304], ["Y", 0.9655, 0.2535, 0.8597], ["Y", 0.1972, 0.6469, 0.5174], ["O", 0.8868, 0.2167, 0.6499], ["O", 0.3541, 0.1666, 0.8276], ["Y", 0.364, 0.0463, 0.6667], ["Al", 0.2068, 0.3023, 0.69], ["O", 0.7706, 0.2984, 0.8254], ["Y", 0.7441, 0.8993, 0.724], ["O", 0.5004, 0.5343, 0.4686]]}, "structure_after_r2scan": {"lattice_angstrom": [[10.88, 0.0, 0.0], [0.0, 10.88, 0.0], [0.0, 0.0, 31.836]], "sites_fractional": [["Si", 0.9668, 0.9829, 0.4369], ["Si", 0.2628, 0.2674, 0.4204], ["Si", 0.0385, 0.5118, 0.4286], ["Si", 0.2347, 0.7302, 0.4204], ["Si", 0.5026, 0.0321, 0.426], ["Si", 0.7149, 0.2317, 0.4288], ["Si", 0.4633, 0.4806, 0.4213], ["Si", 0.7651, 0.7671, 0.43], ["Si", 0.123, 0.376, 0.3799], ["Si", 0.3725, 0.1281, 0.3798], ["Si", 0.1152, 0.883, 0.3894], ["Si", 0.3714, 0.626, 0.3783], ["Si", 0.6216, 0.3777, 0.3843], ["Si", 0.869, 0.1253, 0.3898], ["Si", 0.6192, 0.8764, 0.3889], ["Si", 0.8783, 0.6215, 0.39], ["Si", 0.9932, 0.2454, 0.3426], ["Si", 0.2447, 0.9965, 0.3423], ["Si", 0.9996, 0.7503, 0.344], ["Si", 0.2476, 0.4984, 0.3382], ["Si", 0.5001, 0.2527, 0.3398], ["Si", 0.748, 0.9986, 0.3439], ["Si", 0.5039, 0.7541, 0.3415], ["Si", 0.7533, 0.5015, 0.3434], ["Si", 0.125, 0.125, 0.299], ["Si", 0.375, 0.375, 0.299], ["Si", 0.125, 0.625, 0.299], ["Si", 0.375, 0.875, 0.299], ["Si", 0.625, 0.125, 0.299], ["Si", 0.875, 0.375, 0.299], ["Si", 0.625, 0.625, 0.299], ["Si", 0.875, 0.875, 0.299], ["Si", 0.0, 0.0, 0.2563], ["Si", 0.25, 0.25, 0.2563], ["Si", 0.0, 0.5, 0.2563], ["Si", 0.25, 0.75, 0.2563], ["Si", 0.5, 0.0, 0.2563], ["Si", 0.75, 0.25, 0.2563], ["Si", 0.5, 0.5, 0.2563], ["Si", 0.75, 0.75, 0.2563], ["Si", 0.125, 0.375, 0.2136], ["Si", 0.375, 0.125, 0.2136], ["Si", 0.125, 0.875, 0.2136], ["Si", 0.375, 0.625, 0.2136], ["Si", 0.625, 0.375, 0.2136], ["Si", 0.875, 0.125, 0.2136], ["Si", 0.625, 0.875, 0.2136], ["Si", 0.875, 0.625, 0.2136], ["Si", 0.0, 0.25, 0.1709], ["Si", 0.25, 0.0, 0.1709], ["Si", 0.0, 0.75, 0.1709], ["Si", 0.25, 0.5, 0.1709], ["Si", 0.5, 0.25, 0.1709], ["Si", 0.75, 0.0, 0.1709], ["Si", 0.5, 0.75, 0.1709], ["Si", 0.75, 0.5, 0.1709], ["Si", 0.125, 0.125, 0.1281], ["Si", 0.375, 0.375, 0.1281], ["Si", 0.125, 0.625, 0.1281], ["Si", 0.375, 0.875, 0.1281], ["Si", 0.625, 0.125, 0.1281], ["Si", 0.875, 0.375, 0.1281], ["Si", 0.625, 0.625, 0.1281], ["Si", 0.875, 0.875, 0.1281], ["Si", 0.0059, 0.9975, 0.0842], ["Si", 0.25, 0.2469, 0.0856], ["Si", 0.0041, 0.4983, 0.0866], ["Si", 0.2472, 0.753, 0.0843], ["Si", 0.5063, 0.9947, 0.085], ["Si", 0.7534, 0.2454, 0.0862], ["Si", 0.5004, 0.503, 0.0851], ["Si", 0.7485, 0.7483, 0.0844], ["Si", 0.1225, 0.3711, 0.043], ["Si", 0.3795, 0.1205, 0.0446], ["Si", 0.1278, 0.8753, 0.0373], ["Si", 0.3718, 0.6286, 0.0423], ["Si", 0.6293, 0.3724, 0.045], ["Si", 0.8788, 0.122, 0.0428], ["Si", 0.6244, 0.8688, 0.0383], ["Si", 0.8843, 0.6256, 0.0443], ["Si", 0.9853, 0.2624, 0.9996], ["Si", 0.2822, 0.9848, 0.9982], ["Si", 0.9788, 0.7638, 0.9965], ["Si", 0.2629, 0.4825, 0.0028], ["Si", 0.4827, 0.2683, 0.0047], ["Si", 0.7753, 0.9801, 0.0003], ["Si", 0.4733, 0.7631, 0.9951], ["Si", 0.7831, 0.4731, 0.0072], ["O", 0.7853, 0.0425, 0.5457], ["O", 0.1408, 0.6217, 0.4392], ["O", 0.1503, 0.3804, 0.6414], ["O", 0.5098, 0.6991, 0.95], ["O", 0.0377, 0.2764, 0.7067], ["O", 0.0321, 0.4457, 0.4746], ["Al", 0.5202, 0.6973, 0.7072], ["O", 0.8145, 0.3613, 0.7279], ["O", 0.3883, 0.7462, 0.8099], ["O", 0.8102, 0.8065, 0.8938], ["O", 0.8694, 0.0477, 0.8715], ["Y", 0.1226, 0.5429, 0.8884], ["O", 0.6125, 0.1268, 0.4434], ["O", 0.6172, 0.7151, 0.7509], ["O", 0.8044, 0.9531, 0.6529], ["O", 0.3054, 0.8529, 0.64], ["O", 0.3399, 0.1798, 0.595], ["O", 0.8721, 0.8302, 0.7963], ["O", 0.7176, 0.7088, 0.4746], ["Y", 0.9986, 0.9822, 0.7793], ["O", 0.0416, 0.581, 0.588], ["Y", 0.703, 0.5049, 0.4864], ["O", 0.7448, 0.5232, 0.9605], ["O", 0.7712, 0.5845, 0.7947], ["O", 0.4968, 0.858, 0.5214], ["O", 0.8631, 0.73, 0.6978], ["O", 0.2884, 0.2764, 0.9089], ["O", 0.1299, 0.6462, 0.6718], ["O", 0.8756, 0.3641, 0.9849], ["Y", 0.4147, 0.4246, 0.9257], ["Al", 0.1743, 0.1738, 0.9272], ["O", 0.5609, 0.2282, 0.7507], ["Al", 0.5314, 0.5305, 0.6385], ["O", 0.1763, 0.9522, 0.8086], ["Y", 0.2775, 0.8292, 0.7629], ["Al", 0.7533, 0.0986, 0.907], ["O", 0.1238, 0.1105, 0.8788], ["Al", 0.4277, 0.5003, 0.5196], ["O", 0.6003, 0.8021, 0.6768], ["O", 0.4585, 0.4607, 0.789], ["Y", 0.7494, 0.7678, 0.6296], ["Al", 0.287, 0.7066, 0.6637], ["O", 0.7625, 0.2632, 0.9073], ["O", 0.1773, 0.1265, 0.6669], ["Y", 0.72, 0.9046, 0.8428], ["O", 0.0167, 0.7182, 0.5175], ["Y", 0.7667, 0.1968, 0.7646], ["O", 0.6171, 0.8628, 0.5913], ["Y", 0.4497, 0.378, 0.7278], ["O", 0.5604, 0.5363, 0.6949], ["Y", 0.1516, 0.2113, 0.5968], ["O", 0.3811, 0.6333, 0.5455], ["Al", 0.1465, 0.3462, 0.4989], ["O", 0.9898, 0.5993, 0.756], ["O", 0.5151, 0.2389, 0.9562], ["O", 0.4024, 0.999, 0.4612], ["Y", 0.0315, 0.9138, 0.5433], ["O", 0.0084, 0.7105, 0.9506], ["O", 0.0334, 0.0435, 0.596], ["O", 0.3511, 0.9649, 0.877], ["O", 0.044, 0.2129, 0.9561], ["O", 0.2554, 0.0628, 0.9557], ["O", 0.6688, 0.5737, 0.6134], ["Al", 0.9084, 0.6668, 0.8033], ["O", 0.3425, 0.5294, 0.8738], ["Al", 0.6677, 0.3355, 0.8646], ["O", 0.5363, 0.3824, 0.6175], ["Y", 0.3309, 0.3653, 0.8309], ["Al", 0.0627, 0.5196, 0.6383], ["O", 0.8576, 0.8788, 0.445], ["O", 0.5382, 0.1191, 0.6406], ["O", 0.1273, 0.3925, 0.8316], ["Y", 0.6882, 0.6727, 0.9144], ["Y", 0.0072, 0.8235, 0.8921], ["O", 0.9243, 0.4871, 0.6662], ["Y", 0.0566, 0.3767, 0.767], ["O", 0.7339, 0.0438, 0.9573], ["O", 0.3709, 0.3678, 0.4313], ["O", 0.3791, 0.8767, 0.9825], ["O", 0.2415, 0.8632, 0.5361], ["Al", 0.6832, 0.4384, 0.5786], ["O", 0.6215, 0.0541, 0.8782], ["Al", 0.4497, 0.2503, 0.6265], ["Y", 0.9768, 0.0554, 0.6673], ["Y", 0.7188, 0.0999, 0.6122], ["O", 0.6647, 0.0001, 0.7805], ["O", 0.4025, 0.627, 0.6347], ["O", 0.8082, 0.5239, 0.5434], ["Y", 0.5593, 0.6233, 0.808], ["O", 0.8529, 0.7792, 0.5696], ["O", 0.875, 0.0388, 0.73], ["Al", 0.021, 0.7047, 0.7126], ["O", 0.9924, 0.6609, 0.8494], ["Al", 0.241, 0.0448, 0.8469], ["O", 0.2351, 0.5107, 0.9539], ["O", 0.3776, 0.9834, 0.7335], ["Al", 0.9046, 0.3332, 0.6818], ["O", 0.0872, 0.8415, 0.7322], ["O", 0.5876, 0.7478, 0.8616], ["O", 0.3017, 0.7618, 0.4647], ["Al", 0.9247, 0.6369, 0.5545], ["O", 0.3593, 0.7062, 0.7137], ["O", 0.7658, 0.3026, 0.4712], ["Y", 0.7769, 0.5591, 0.7267], ["O", 0.3663, 0.273, 0.6748], ["O", 0.9596, 0.4175, 0.8999], ["O", 0.5743, 0.4519, 0.5365], ["Al", 0.3591, 0.8842, 0.4961], ["Al", 0.8171, 0.4138, 0.9238], ["O", 0.7505, 0.2891, 0.5751], ["O", 0.3823, 0.384, 0.9969], ["O", 0.9773, 0.1932, 0.7923], ["Y", 0.372, 0.7628, 0.8782], ["Y", 0.4251, 0.794, 0.5829], ["O", 0.6981, 0.483, 0.8856], ["Y", 0.4804, 0.0777, 0.7807], ["O", 0.2433, 0.3518, 0.7399], ["O", 0.5096, 0.313, 0.8711], ["O", 0.8755, 0.8725, 0.9881], ["Y", 0.8677, 0.2159, 0.5267], ["O", 0.9997, 0.0252, 0.4845], ["O", 0.1853, 0.7389, 0.891], ["O", 0.196, 0.2331, 0.4637], ["O", 0.2718, 0.4445, 0.5128], ["O", 0.0615, 0.2751, 0.5388], ["Y", 0.4498, 0.1286, 0.9007], ["Y", 0.6947, 0.8691, 0.5296], ["Y", 0.9579, 0.2413, 0.8586], ["Y", 0.1967, 0.6456, 0.5158], ["O", 0.8597, 0.2085, 0.6509], ["O", 0.3462, 0.1564, 0.8266], ["Y", 0.3586, 0.0339, 0.6659], ["Al", 0.1975, 0.2857, 0.6875], ["O", 0.7619, 0.2832, 0.825], ["Y", 0.7367, 0.8852, 0.7235], ["O", 0.499, 0.5316, 0.468]]}, "definitions": "The barrier for holes is the channel's valence edge less the insulator's, and that for electrons is the insulator's conduction edge less the channel's. By our own rule, the glass's valence edge passes over one filled level for every 20 anions, which in oxides usually puts it 0.2 to 0.7 eV under the highest, and with nitrogen can put it further. Its conduction edge passes over up to as many empty levels that are spread over fewer than ten atoms.", "run_times": ["r²SCAN and HSE06 on the channel's crystal in our DFT code (8 atoms): 26 s on 16 vCPUs (Intel Xeon).", "melt, quench and vibrations of the glass with PET-MAD, 6 runs (105 atoms): 1,989 to 2,184 s each on 4 vCPUs (AMD EPYC).", "r²SCAN relaxation of the glass in our DFT code, 6 runs (105 atoms): 94 to 702 s each on 16 vCPUs (AMD EPYC, Intel Xeon).", "levels of the glass in our DFT code, once with HSE06 and twice with dielectric-dependent PBE0, 6 runs (105 atoms): 182 to 399 s each on 16 vCPUs (AMD EPYC, Intel Xeon).", "melt and quench of the insulator on the channel with PET-MAD, 10 runs (224 atoms): 549 to 5,176 s each on 16 vCPUs (AMD EPYC, Intel Xeon).", "r²SCAN relaxation of the stack in our DFT code, 10 runs (224 atoms): 84 to 418 s each on 16 vCPUs (AMD EPYC, Intel Xeon)."]}